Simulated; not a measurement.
{"formula": "PbTiO3", "space_group": "P4mm", "property": "a dopant's or impurity's charge states, levels and formation energy", "of": {"defect": "Be on Pb's site"}, "series": ["Guests on Pb's site in PbTiO3 (P4mm)", "Be on Pb's site in different crystals"], "results": {"r²SCAN": {"method": {"name": "r²SCAN supercell at one k-point, searched from several starting structures in PBEsol, corrected for its size, and set against HSE06's band edges, with the energies of the states that are stable or nearly so from a larger supercell of 115 atoms", "program": "VASP 6.6.1 for the supercells and the alignment of the band edges, and our DFT code for the host's permittivities, gap in HSE06 and competing phases, with our own scripts for the search, the relaxations and the size correction", "known_error": "As it's run here, against 16 measured levels of s and p elements on a site (12 in Si or Ge), this method was 0.09 eV off on average, or 7% of the gap (34% at worst), where guessing mid-gap is 31% off. That passed our mark. It gave no value for 2 more. The tests of the method as it's run here weren't blind: the calculation, and our rules for which values count, were refined after results on those cases had been seen, though nothing was fitted to them. Formation energies were checked only for 8 interstitial 3d metals in Si, and were 0.43 eV (16%) from measured ones on average, and mostly too low.", "formation_energies": "They are VASP's, all lowered by 0.01 eV, which is our DFT code's difference from it on single points at a charge of 0, each with its own elements. That is because VASP's PAW files here are lighter."}, "values": {"host_band_gap_in_HSE06_eV": 3.06, "stable_charges": [0], "transition_levels": [], "formation_energy_with_fermi_level_at_valence_band_top_eV": {"+2": 2.7, "0": 1.78}, "formation_energy_with_fermi_level_in_mid_gap_eV": 1.78, "growth_for_these_energies": {"favours_the_defect": "most", "chemical_potentials_from_elements_at_0_K_eV": {"Be": -3.26, "Pb": 0.0}, "in_equilibrium_with": ["solid BeO from the Materials Project", "solid PbTi₃O₇ from the Materials Project"]}}, "bader_charges": {"method": "Bader's partition of r²SCAN's density in our DFT code, on VASP's structures and spins, in units of e. They are usually much smaller than formal charges.", "by_the_cell's_charge": {"0": {"guest": 1.76, "atom_that_it_replaces": 1.43, "nearest_neighbours": [{"element": "O", "count": 3, "mean_charge": -1.45, "in_the_perfect_crystal": -1.27}]}}}, "second_code": {"method": "Our DFT code repeated the stable states in r²SCAN as single points on VASP's structures and spins, with its own PAW files and its own energies of the elements. It then searched each for a lower electronic state, with the spin free and the atoms held. The structures, the band edges, any change in a larger supercell and any hydrogen-like estimate are taken from the first calculation, so those aren't checked.", "formation_energy_from_the_elements_in_mid_gap": {"VASP_eV": -1.47, "dft_eV": -1.48, "difference_as_percent": -1.0}, "search_by_charge": {"0": "It found no state more than 0.05 eV lower."}}}, "HSE06": {"method": {"name": "HSE06 supercell at one k-point, with the atoms relaxed from where r²SCAN left them after a search in PBEsol, and corrected for its size, with r²SCAN's changes of energy in a larger supercell of 115 atoms", "program": "Our DFT code, after the semilocal runs in VASP 6.6.1, with our own scripts for the search, the relaxations and the size correction", "known_error": "As it's run here, against 18 measured levels of s and p elements on a site (13 in Si or Ge), this method was 0.08 eV off on average, or 9% of the gap (36% at worst), and mostly too high, where guessing mid-gap is 32% off. That passed our mark. The tests of the method as it's run here weren't blind: the calculation, and our rules for which values count, were refined after results on those cases had been seen, though nothing was fitted to them."}, "values": {"host_band_gap_eV": 3.12, "stable_charges": [0], "transition_levels": []}}, "DD-RSH-CAM": {"method": {"name": "DD-RSH-CAM supercell at one k-point, with the atoms relaxed from where r²SCAN left them after a search in PBEsol, and corrected for its size, with r²SCAN's changes of energy in a larger supercell of 115 atoms", "program": "Our DFT code, after the semilocal runs in VASP 6.6.1, with our own scripts for the search, the relaxations and the size correction", "known_error": "As it's run here, against 16 measured levels of s and p elements on a site (13 in Si or Ge), this method was 0.10 eV off on average, or 10% of the gap (42% at worst), and mostly too high, where guessing mid-gap is 31% off. That passed our mark. It gave no value for 2 more. The tests of the method as it's run here weren't blind: the calculation, and our rules for which values count, were refined after results on those cases had been seen, though nothing was fitted to them."}, "values": {"host_band_gap_eV": 3.86, "stable_charges": null, "transition_levels": [{"charges": "+2/0", "above_valence_band_eV": null, "below_conduction_band_eV": null}]}}}, "agreement": "The functionals r²SCAN and HSE06 agree that this defect stays neutral, with no donor or acceptor level. The defect has no settled list of charges in DD-RSH-CAM. No level has a value in two of them. Levels that aren't settled in DD-RSH-CAM are left out of this comparison, and may differ more. These results aren't independent: the hybrids start from r²SCAN's structures and spins, or from each other's, and try no other charge, and r²SCAN takes HSE06's band edges.", "formation_energy_from_the_elements_in_mid_gap": {"about": "The guest comes from its element at 0 K, and any atom that it replaces returns to its own, so no compound limits their chemical potentials. The Fermi level is in the middle of HSE06's gap, and each method has its own lowest charge there. The elements have r²SCAN's structures and magnetic orders in each method, but for weak moments and moves worth under 0.05 eV, and any change that r²SCAN found in a larger supercell is added in each. Unless it's noted otherwise, the r²SCAN and rev-vdW-DF2 values are VASP's, shifted by our DFT code's difference from it on single points in r²SCAN. The HSE06 value comes from the same code and supercells as its levels, with no dispersion forces. The rev-vdW-DF2 value comes from single points in VASP on r²SCAN's structures and spins, at each charge within 0.5 eV of the lowest in r²SCAN. HSE06's and rev-vdW-DF2's formation energies haven't been checked against measurements.", "r²SCAN": {"program": "VASP, shifted towards our DFT code", "charge": 0, "energy_eV": -1.48}, "HSE06": {"program": "our DFT code", "charge": 0, "energy_eV": -1.88, "by_charge_with_fermi_level_at_valence_band_top_eV": {"0": -1.88}}, "rev-vdW-DF2": {"program": "VASP, shifted towards our DFT code", "charge": 0, "energy_eV": -1.44}, "agreement": {"on_the_sign": "they agree", "spread_eV": 0.44, "spread_as_percent_of_the_mean_size": 27}}, "explaining_quantities": {"about": "These are for the first supercell, and the charges that came out stable, except those whose energy is only an estimate. Each functional relaxes from the last one's structure, and stops once it's predicted to gain under 8 meV more (16 in r²SCAN, after its first step), so distances may be a few hundredths of an Å off its own minimum, or still the last one's. One k-point can split bonds that should be equal, by as much as 6% for a soft centre in a narrow gap, and so a splitting of that size doesn't show a real distortion. A guest's move off its site may be false too. Orbitals are Kohn–Sham ones at the supercell's one k-point, which misses the band edges, and count from that functional's own valence-band top with no correction for the cell's charge, so they aren't transition levels. The nearest atoms needn't all be bonded.", "host_band_edges_on_r²SCAN's_structure_with_the_mean_potentials_aligned": {"r²SCAN": {"valence_band_top_eV": 0.0, "conduction_band_bottom_eV": 2.14}, "HSE06": {"valence_band_top_eV": -0.37, "conduction_band_bottom_eV": 2.69}}, "host_static_permittivity_in_r²SCAN_principal_values": [16.8, 52.2, 52.2], "r²SCAN": {"moments_and_shares": "within VASP's atomic spheres", "nearest_atoms_of_the_replaced_atom_Å": {"O": [2.48, 2.49, 2.49, 2.49, 2.8, 2.8, 2.81, 2.81]}, "by_charge": {"0": {"nearest_atoms_Å": {"O": [1.58, 1.58, 1.59, 2.54], "Ti": [2.62, 2.62, 3.05, 3.06]}, "guest_off_its_site_Å": 1.42, "largest_move_of_a_host_atom_Å": 0.4, "the_cell's_moment_μB": 0, "highest_filled_orbital": {"eV": -0.52, "percent_on_the_guest": 0}, "lowest_empty_orbital": {"eV": 2.17, "percent_on_the_guest": 0}}}}, "HSE06": {"moments_and_shares": "Hirshfeld's and Voronoi's, in our DFT code", "nearest_atoms_of_the_replaced_atom_Å": {"O": [2.46, 2.46, 2.46, 2.46, 2.82, 2.82, 2.82, 2.82]}, "by_charge": {"0": {"nearest_atoms_Å": {"O": [1.58, 1.58, 1.58, 2.54], "Ti": [2.61, 2.62, 3.04, 3.04]}, "guest_off_its_site_Å": 1.41, "largest_move_of_a_host_atom_Å": 0.4, "the_cell's_moment_μB": 0, "highest_filled_orbital": {"eV": -0.56, "percent_on_the_guest": 0}, "lowest_empty_orbital": {"eV": 3.19, "percent_on_the_guest": 0}}}}, "DD-RSH-CAM": {"moments_and_shares": "Hirshfeld's and Voronoi's, in our DFT code", "nearest_atoms_of_the_replaced_atom_Å": {"O": [2.45, 2.45, 2.45, 2.45, 2.83, 2.83, 2.83, 2.83]}, "by_charge": {"+2": {"is_settled": false, "nearest_atoms_Å": {"O": [1.51, 1.52, 1.53, 2.37, 3.08], "Ti": [2.5, 2.98, 3.0]}, "guest_off_its_site_Å": 1.29, "largest_move_of_a_host_atom_Å": 1.39, "the_cell's_moment_μB": 0, "highest_filled_orbital": {"eV": -0.6, "percent_on_the_guest": 0}, "lowest_empty_orbital": {"eV": 3.93, "percent_on_the_guest": 0}}, "0": {"is_settled": false, "nearest_atoms_Å": {"O": [1.57, 1.57, 1.58, 2.54], "Ti": [2.6, 2.61, 3.04, 3.04]}, "guest_off_its_site_Å": 1.42, "largest_move_of_a_host_atom_Å": 0.41, "the_cell's_moment_μB": 0, "highest_filled_orbital": {"eV": -0.56, "percent_on_the_guest": 0}, "lowest_empty_orbital": {"eV": 3.93, "percent_on_the_guest": 0}}}}}, "structure": {"host": {"relaxed_in": "r²SCAN", "relaxed_by": "our DFT code", "cell": {"a": 3.842, "c": 4.483}, "sites": [["Pb", "1a", 0, 0, 0], ["Ti", "1b", 0.5, 0.5, 0.4515], ["O", "1b", 0.5, 0.5, 0.8398], ["O", "2c", 0.5, 0, 0.3487]], "starting_structure": "a measured one from the Crystallography Open Database"}, "defect_in_r²SCAN": {"supercell_vectors_Å": [[7.685, -3.842, 4.483], [3.842, 7.685, -4.483], [-3.842, 7.685, 4.483]], "the_16_nearest_atoms_from_the_guest_by_charge_Å": {"0": [["O", -1.53, -0.37, 0.21], ["O", 0.0, 1.57, 0.18], ["O", 1.53, -0.37, 0.22], ["O", 0.01, -2.52, 0.34], ["Ti", -1.96, 1.6, 0.66], ["Ti", 1.98, 1.6, 0.64], ["Ti", -1.88, -2.31, 0.65], ["Ti", 1.9, -2.31, 0.65], ["Pb", 0.01, -0.36, 3.18], ["O", 1.96, 1.62, -2.03], ["O", -1.98, 1.64, -2.05], ["O", -1.92, 1.57, 2.42], ["O", 1.96, 1.56, 2.4], ["O", 1.97, -2.35, -2.02], ["O", -1.94, -2.36, -2.04], ["Pb", -0.01, 3.45, -1.42]]}}}, "notes": {"on all the methods": ["Charges from +2 to −2 were calculated, in a supercell of 60 atoms whose images lie 9.7 Å apart. There, at one mean-value k-point, away from Γ, VASP relaxed 32 defect structures with PBEsol, and then, with r²SCAN, the best at each charge that the defect held. A relaxation stops, often at its first step in the second functional, once it is predicted to gain under 4 meV more in the first or 8 meV in the second (16 after its first step), and that gain is counted. One that runs out of steps may have up to 50 meV left. The size correction (after Kumagai and Oba) uses a static permittivity of 17 to 52 by axis. Of the structures in PBEsol, 12 began from random distortions, at a charge of 0. Where PBEsol left other forms near the best there, the lowest few were relaxed in r²SCAN too. Last, two in PBEsol began from the best structure of a nearby charge. That stage, with its finds carried to nearby charges, lowered the first supercell's own state by 0.16 eV at 0.", "An electron that might trap itself beside it wasn't sought.", "Only the nearest neighbours are listed, so longer bonds may be left out.", "Every value leaves out spin–orbit coupling, which in r²SCAN narrows the host's gap by 0.02 eV (1%).", "The host was relaxed with its symmetry kept. On a coarser k-mesh that both codes took, VASP's gap with the supercell's PAW files differs from our DFT code's in HSE06 by −0.065 eV (−2.1%), and in DD-RSH-CAM by −0.062 eV (−1.7%). The conduction-band bottom is set by our DFT code's gap, so depths below it from VASP's cells would change by as much against VASP's own.", "DD-RSH-CAM's share of exact exchange comes from the electronic permittivity in r²SCAN, and wasn't made self-consistent. Fitted to the screening in the random-phase approximation on r²SCAN's bands, its inverse range is 1.40 Å⁻¹.", "The search can still miss a lower structure. In 91 settled defects of a random sample, twelve further random starting structures at each charge that they held lowered the least energy at some Fermi level by over 0.1 eV in 11, in r²SCAN's first supercell. The median of those falls was 0.4 eV (17% of the gap), and the largest 1.9 eV. Counting unstable charges too, 27 of 424 states fell by over 0.1 eV. This record's values include no such further random structures.", "At a charge of 0, the stage with random starts replaced the search's earlier state, for a gain of under 0.5 eV. That earlier state didn't go on to any larger supercell or hybrid, where it could be the lower. ", "To scale any error here, 0.1 eV is 3.3% of this crystal's gap in HSE06. The tests and other runs of ours that the methods' notes cite mostly used earlier builds of the programs."], "on r²SCAN": ["Aligned by the mean electrostatic potential, HSE06's valence-band top lies 0.37 eV below r²SCAN's, and its conduction-band bottom 0.55 eV above r²SCAN's, whose gap is 2.14 eV with the supercell's settings. Unless it is said below, a deep level stays put while those edges move, so its depth changes by that edge's shift.", "With r²SCAN, VASP also relaxed the states that are stable or nearly so in a larger supercell, of 115 atoms whose images lie 12.2 Å apart, and corrected them likewise. That changed their energies by −0.04 eV at 0. The results include those changes, while the structures are the first cell's. Any other charge takes the change of the nearest one that was repeated. Counting from the valence-band top, the first cell alone gave no level in the gap.", "The defect is neutral at every Fermi level, with no level in the gap. No positive state was found to be stable in the gap (though the crossing (+2/0) lies only 0.46 eV inside the valence band).", "At a charge of 0, it has 4 O at 1.58 to 2.54 Å, where Pb had 8 O at 2.48 to 2.81 Å (of which 4 O are now 3.26 to 3.67 Å away), and lies 1.4 Å off the site.", "O₂ is taken as no richer than at 1000 K and 1 bar, and all else is at 0 K.", "In such a compound of Pb and Ti, HSE06's gap may be too wide as well as too narrow, and the levels' depths err with it. The edges' error also passes into the formation energies of charged states, and of those with a shallow or localised carrier.", "The chemical potentials rest on energies at 0 K in r²SCAN, by our DFT code, of the elements, the host and any competing phases, each relaxed within its symmetry and searched for lower magnetic states in small cells. Those phases were picked from lists of known and predicted crystals by earlier calculations and learned potentials' estimates, so one may have been missed. Unmeasured cells that seem to be only the host with a little of the guest weren't counted.", "The formation energy depends only on the difference between the two chemical potentials, and other pairs may give the same."], "on HSE06": ["Our DFT code then relaxed the perfect cell and two of the defect's structures in HSE06, on the same lattice. The perfect cell's atoms moved by up to 0.04 Å, which gained 0.22 eV, and the defect's structures were given the same moves beforehand. The valence-band top and the gap of 3.12 eV are HSE06's by our DFT code for the crystal's own cell, whose atoms were relaxed likewise, but on a k-mesh and with its symmetry kept. That widened the gap by 0.06 eV.", "At each structure's end our DFT code searched for a lower electronic state, with the net spin free. The atoms were held in that search, so it can miss a state that is lower only once they have moved. For the states that count it found none more than 0.03 eV lower.", "With r²SCAN, VASP also relaxed the states that are stable or nearly so in a larger supercell, of 115 atoms whose images lie 12.2 Å apart, and corrected them likewise. That changed their energies by −0.04 eV at 0. HSE06 wasn't run in that cell, and its energies at those charges are given the same changes. Any other charge takes the change of the nearest one that was repeated.", "The defect is neutral at every Fermi level, with no level found in the gap. No positive state was found to be stable in the gap (though the crossing (+2/0) lies only 0.27 eV inside the valence band). No negative state was found to be stable in the gap.", "Counting from the valence-band top, the study from r²SCAN's energies, in HSE06's gap of 3.06 eV on r²SCAN's structure, has no level in the gap.", "At a charge of 0, it has 4 O at 1.58 to 2.54 Å, where Pb had 8 O at 2.45 to 2.83 Å (of which 4 O are now 3.30 to 3.71 Å away), and lies 1.4 Å off the site.", "At a charge of +2 it can rearrange, but the best such structure that was found misses being stable by 0.55 eV where it comes nearest: it has 5 O at 1.52 to 3.03 Å, where Pb had 8 O at 2.45 to 2.83 Å (of which 3 O are now 3.33 to 3.85 Å away), and lies 1.3 Å off the site, and one O atom has moved 1.4 Å off its site, and two O have formed a bond of 1.45 Å.", "The defect's own relaxation in HSE06 gained 0.06 eV at +2 and 0.01 eV at 0.", "In such a compound of Pb and Ti, HSE06's gap may be too wide as well as too narrow, and the levels' depths err with it."], "on DD-RSH-CAM": ["Our DFT code then relaxed the perfect cell and two of the defect's structures in DD-RSH-CAM, on the same lattice. The perfect cell's atoms moved by up to 0.05 Å, which gained 0.43 eV, and the defect's structures were given the same moves beforehand. The valence-band top and the gap of 3.86 eV are DD-RSH-CAM's by our DFT code for the crystal's own cell, whose atoms were relaxed likewise, but on a k-mesh and with its symmetry kept. That widened the gap by 0.10 eV. DD-RSH-CAM's share of exact exchange falls from 100% at short range to 17% at long range, which is the inverse of the crystal's electronic permittivity, and is half way between at 0.3 Å. Where a band edge is made of d levels whose shell isn't full, DD-RSH-CAM's gap can be far too wide: by 1 to 3 eV in the monoxides from MnO to NiO (Liu et al., 2020, J. Phys.: Condens. Matter 32, 015502). In our tests it is 0.7 eV too wide in TiO₂, whose shell is empty, and in LiCoO₂, whose cobalt has no moment, it is 6.5 eV where HSE06 gives 4.2.", "At each structure's end our DFT code searched for a lower electronic state, with the net spin free. The atoms were held in that search, so it can miss a state that is lower only once they have moved. For the states that count it found none more than 0.03 eV lower.", "With r²SCAN, VASP also relaxed the states that are stable or nearly so in a larger supercell, of 115 atoms whose images lie 12.2 Å apart, and corrected them likewise. That changed their energies by −0.04 eV at 0. DD-RSH-CAM wasn't run in that cell, and its energies at those charges are given the same changes. Any other charge takes the change of the nearest one that was repeated.", "As the Fermi level rises through the gap, the defect's charge seems to go from +2 to 0. (+2/0) isn't settled: at a charge of +1, its electron might trap itself in so polar a crystal, and no distortion that would trap it was calculated. Whatever that state's energy, the charges +2 and 0 cross 0.04 eV above the valence-band top and 3.82 eV below the conduction-band bottom. The charge of 0 may not be stable at all, since the state at a charge of +1 may lie lower. No negative state was found to be stable in the gap.", "Counting from the valence-band top, the study from r²SCAN's energies, in HSE06's gap of 3.1 eV, has no level in the gap.", "At a charge of 0, it has 4 O at 1.57 to 2.54 Å, where Pb had 8 O at 2.44 to 2.84 Å (of which 4 O are now 3.32 to 3.73 Å away), and lies 1.4 Å off the site. At a charge of +2, it has 4 O at 1.51 to 2.37 Å, where Pb had 8 O at 2.44 to 2.84 Å (of which 4 O are now 3.08 to 3.86 Å away), and lies 1.3 Å off the site, and one O atom has moved 1.4 Å off its site, and two O have formed a bond of 1.43 Å.", "The defect's own relaxation in DD-RSH-CAM gained 0.11 eV at +2 and 0.03 eV at 0.", "At a charge of +2, some of the holes are in a bond between the host's own O atoms. In DD-RSH-CAM the lowest such bond that we found in the perfect crystal, calculated likewise, has its own level (+2/0) 0.06 eV below the valence-band top.", "This Be has no valence electron left to give once the defect's charge is 0, so at +2 the further holes are on the host's atoms."]}, "run_times": ["HSE06 single point, with a search for lower states, in our DFT code (60 atoms): 396 s on 8 vCPUs (AMD EPYC).", "HSE06 relaxation, with a search for lower states, in our DFT code, 3 runs (60 atoms): 192 to 661 s each on 8 vCPUs (AMD EPYC, Intel Xeon).", "HSE06 band edges of the host in our DFT code (5 atoms): 8 s on 16 vCPUs (AMD EPYC).", "HSE06 relaxation of the host's own cell in our DFT code (5 atoms): 46 s on 8 vCPUs (Intel Xeon).", "HSE06 band edges of the host in our DFT code (5 atoms): 23 s on 8 vCPUs (Intel Xeon).", "DD-RSH-CAM single point, with a search for lower states, in our DFT code (60 atoms): 433 s on 8 vCPUs (AMD EPYC).", "DD-RSH-CAM relaxation, with a search for lower states, in our DFT code, 3 runs (60 atoms): 430 to 1,133 s each on 8 vCPUs (AMD EPYC, Intel Xeon).", "DD-RSH-CAM band edges of the host in our DFT code (5 atoms): 13 s on 16 vCPUs (AMD EPYC).", "DD-RSH-CAM relaxation of the host's own cell in our DFT code (5 atoms): 74 s on 8 vCPUs (Intel Xeon).", "DD-RSH-CAM band edges of the host in our DFT code (5 atoms): 29 s on 8 vCPUs (AMD EPYC).", "HSE06 single point of a reference in our DFT code, 2 runs (1 to 2 atoms): 10 to 18 s each on 8 vCPUs (AMD EPYC).", "r²SCAN single point, with a search for lower states, in our DFT code, 2 runs (60 atoms): 57 to 71 s each on 8 vCPUs (AMD EPYC, Intel Xeon).", "r²SCAN single point of a reference in our DFT code, 2 runs (1 to 2 atoms): 3 to 4 s each on 8 vCPUs (AMD EPYC)."]}